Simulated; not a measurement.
{"formula": "VSe2", "space_group": "P-3m1", "property": "electron–phonon coupling and superconductivity", "method": {"name": "An attempt at harmonic phonons and their coupling to the electrons by linear response in r²SCAN, without spin–orbit coupling, and then at the isotropic Eliashberg equations, with an assumed μ* of 0.13, the conventional value (arXiv:cond-mat/9604124), which we take at the phonons' root mean square energy", "program": "dft", "known_error": "In our tests on 39 superconductors it gave 0.3 to 5.5 times the measured transition temperature, and typically 1.3 times, on 20 its λ was typically 1.5 times the value inferred from experiment, and a few metals that hardly superconduct, or don't, got transitions of up to 12 K."}, "notes": ["The DFT code relaxed the crystal again in r²SCAN, where its volume is 1.9% larger and its cell's proportions change by 8%. Linear response gave its harmonic phonons and their coupling to the electrons, on a mesh that stands for a supercell 17 Å wide. The electrons' smearing of 0.4 eV, with which the phonons were calculated, can hide a weak charge-density wave. For the sums over the Fermi surface, the phonons and their coupling were interpolated onto a much denser mesh.", "In our test, V and two compounds of Ni got three to five times their measured transitions, and other crystals that are rich in V, Cr or Ni may too.", "The second relaxation and the linear response have no dispersion forces.", "The remaining notes are on the crystal's structure and ground state.", "Without a U, r²SCAN+rVV10 can turn an insulating sulfide or selenide with moments into a metal, as r²SCAN did GaV₄S₈ in our tests, though most such metals had no gap in HSE06 either.", "r²SCAN+rVV10 can give a metal moments that are too large, or that the real one lacks, and can choose the wrong order."], "caution": "Some of these results are doubtful; see the notes after them.", "values": {"electron_phonon_coupling_lambda": null, "superconducting_temperature_K": null}, "structure": {"cell": {"a": 3.407, "c": 6.127}, "sites": [["V", "1a", 0, 0, 0], ["Se", "2d", "1/3", "2/3", 0.2498]], "relaxed_in": "r²SCAN+rVV10", "starting_structure": "a calculated one from the Materials Project"}, "ground_state": {"method": "r²SCAN+rVV10", "program": "dft", "energy_above_hull_meV_per_atom": 11, "magnetic_order": "ferromagnetic", "kind_of_order_is_decided_in_this_method": false}, "notes_on_the_results": {"notes": ["No value is given. The ground state has moments, which a run in PBEsol didn't keep, and this calculation is of the crystal without them.", "The run's numbers follow all the same. They may be far off.", "Coupling: λ = 1.73, with 0.94 states per eV per atom at r²SCAN's Fermi level. The density of states is averaged over much less than 0.1 eV, and a mean over that range differs from it. The phonons that couple have a logarithmic mean of 8.3 meV and a root mean square of 12.5 meV, so λ⟨ω²⟩ = 270 meV². That product goes inversely as the mass of the atoms that move, so it weighs light atoms most, and compares the strength of scattering only between crystals of like masses. The highest phonon is 43.9 meV.", "Phonons under 7.7 meV give half of λ. By wavevector, the 19% of the zone that couples most strongly gives half. The three lowest of the 9 branches give 82%. By the atoms that move, V gives 1.04 and Se gives 0.69.", "Transition: the isotropic Eliashberg equations give 12.6 K with an assumed repulsion of μ* = 0.13 at the phonons' root mean square energy, 14.2 K with 0.10 and 11.1 K with 0.16. McMillan's formula gives 11.5 K, and Allen and Dynes's 13.3 K.", "The anisotropic equations, which let the gap vary over the Fermi surface as it can in a clean crystal, and follow the density of states away from the Fermi level, give 13.2 K. At a quarter of that temperature, the middle 90% of the states at the Fermi level have gaps of 2.02 to 3.19 meV, a spread of 47% of their mean.", "The coupling makes the electrons 1 + λ = 2.73 times as heavy, and with that their heat capacity over the temperature is γ = 18.21 mJ/(mol K²) per formula unit. The bands alone give a plasma energy of E = 3.2 eV and a Fermi speed of v = 0.30 × 10⁶ m/s, in the mean over directions. Without defects, the London penetration depth is then ħc√(1 + λ)/E = 101 nm. Mitrović's fit gives a superconducting gap of Δ = 2.46 meV for the isotropic transition, and so a coherence length of ħv/(πΔ(1 + λ)) = 9.3 nm.", "With an eighth of the points on the mesh for the Fermi surface, λ comes out within 1%, and the transition 0.1 K lower. The full mesh's density of states is within 3% of the converged one. There were 2 runs, in which the phonons' mesh, the k-points and the Fermi surface's mesh stood for supercells of the following widths. At 13, 40 and 80 Å, the softest phonons depended much on their interpolation, and λ was 1.72. The run at 17, 33 and 100 Å gave this result. At q = (0, 0, 0.5) and q = (0.5, 0, 0.5) in the reciprocal axes of the cell that is given, where a distortion would double the primitive cell, the phonons are merely interpolated, so an instability there could be missed.", "Its λ is over 1.3, and one so large is often overstated. In our test, three compounds with one got about two to four times the λ that measurements give. The Fermi level lies on a narrow peak, where the density of states is 30% above its mean over about 0.2 eV either way. The smeared phonons don't feel that peak, and scattering would wash it out, so λ may be too high. Spin fluctuations are left out, and if they are strong here they would lower the transition, or remove it.", "The remaining notes are on the crystal's structure and ground state.", "Another structure of this formula, one built by analogy with a form of TaSe₂, in space group R3m, lies 5 meV per atom below the crystal.", "The magnetic order is undecided, since the lowest states are too close to rank with confidence."]}, "run_times": {"this_property": ["r²SCAN single point (3 atoms, 196 k-points): 5 s on 4 vCPUs (AMD EPYC).", "r²SCAN relaxation (3 atoms, 726 k-points, 6 steps): 11 s on 4 vCPUs (AMD EPYC).", "r²SCAN relaxation (3 atoms, 4,400 k-points, 3 steps): 8 s on 16 vCPUs (AMD EPYC).", "r²SCAN DFPT electron–phonon coupling with its ground state, Boltzmann resistivity and Eliashberg equations, 2 runs (3 atoms): 45 min (600 k-points, 75-point q-mesh, 16,200-point fine k- and q-mesh) and 50 min (972 k-points, 36-point q-mesh, 7,776-point fine k- and q-mesh) on 60 vCPUs (Intel Xeon).", "Together these used 95 vCPU-hours."]}}